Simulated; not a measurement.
{"formula": "Sc5Si3", "space_group": "P6_3/mcm", "property": "shifts of the vibrations at Γ with pressure", "method": {"name": "harmonic modes at Γ, from force constants by perturbation theory in r²SCAN, in cells with 2% less and more volume, with the shape and atoms relaxed", "program": "The DFT code, with our own scripts for the modes and their slopes", "known_error": "In our only test on a metal, Sb, the slope was nearly twice the measured one, while in 14 insulators without moments, half of 62 measured slopes, all under 10 cm⁻¹ per GPa, were met within 0.4."}, "notes": ["A Grüneisen parameter is −d ln ν/d ln V, and a slope is that times the frequency over the bulk modulus, both at zero pressure and 0 K.", "Under 50 cm⁻¹ neither a Grüneisen parameter nor a slope counts as a value, since a small error in the forces can change them much.", "In our tests, two codes' Grüneisen parameters differed by up to 0.15 for lines above 170 cm⁻¹, and mostly by up to 0.4 for those from 90 to 150, and none under 90 was compared. For a line near 90 cm⁻¹ that pressure softens fast, they were −5.9 and −4.4.", "The k-points can move a metal's low modes far: in our tests a denser mesh raised one by half in one metal, and made a large imaginary one real in another."], "caution": "Some of these results are doubtful; see the notes after them.", "values": {"highest_mode_slope_cm-1_per_GPa": 6.5, "highest_mode_gruneisen_parameter": 1.71, "least_gruneisen_parameter_of_modes_from_50_cm-1": 0.81, "modes": [{"frequency_cm-1": 46, "symmetry": "E1g", "allowed_in": "Raman", "gruneisen_parameter": null, "slope_cm-1_per_GPa": null, "kinetic_energy_and_motion": "Sc 60%, Si 40%"}, {"frequency_cm-1": 139, "symmetry": "E1g", "allowed_in": "Raman", "gruneisen_parameter": 1.3, "slope_cm-1_per_GPa": 2.0, "kinetic_energy_and_motion": "Sc 96%"}, {"frequency_cm-1": 154, "symmetry": "A2u", "allowed_in": "infrared", "gruneisen_parameter": 1.6, "slope_cm-1_per_GPa": 2.8, "kinetic_energy_and_motion": "Sc 80%, Si 20%"}, {"frequency_cm-1": 155, "symmetry": "E2g", "allowed_in": "Raman", "gruneisen_parameter": 1.3, "slope_cm-1_per_GPa": 2.1, "kinetic_energy_and_motion": "Sc 93%"}, {"frequency_cm-1": 167, "symmetry": "E2g", "allowed_in": "Raman", "gruneisen_parameter": 1.0, "slope_cm-1_per_GPa": 1.8, "kinetic_energy_and_motion": "Sc 80%, Si 20%"}, {"frequency_cm-1": 168, "symmetry": "E2u", "allowed_in": "neither Raman nor infrared", "gruneisen_parameter": 2.2, "slope_cm-1_per_GPa": 4.1, "kinetic_energy_and_motion": "Sc 89%"}, {"frequency_cm-1": 184, "symmetry": "E2u", "allowed_in": "neither Raman nor infrared", "gruneisen_parameter": 1.03, "slope_cm-1_per_GPa": 2.1, "kinetic_energy_and_motion": "Sc 65%, Si 35%"}, {"frequency_cm-1": 191, "symmetry": "E1u", "allowed_in": "infrared", "gruneisen_parameter": 0.98, "slope_cm-1_per_GPa": 2.0, "kinetic_energy_and_motion": "Sc 90%"}, {"frequency_cm-1": 194, "symmetry": "B2g", "allowed_in": "neither Raman nor infrared", "gruneisen_parameter": 2.39, "slope_cm-1_per_GPa": 5.1, "kinetic_energy_and_motion": "Sc 98%"}, {"frequency_cm-1": 200, "symmetry": "B1g", "allowed_in": "neither Raman nor infrared", "gruneisen_parameter": 1.48, "slope_cm-1_per_GPa": 3.2, "kinetic_energy_and_motion": "Sc 100%"}, {"frequency_cm-1": 205, "symmetry": "A1g", "allowed_in": "Raman", "gruneisen_parameter": 1.98, "slope_cm-1_per_GPa": 4.5, "kinetic_energy_and_motion": "Sc 87%"}, {"frequency_cm-1": 206, "symmetry": "B1u", "allowed_in": "neither Raman nor infrared", "gruneisen_parameter": 1.25, "slope_cm-1_per_GPa": 2.8, "kinetic_energy_and_motion": "Sc 80%, Si 20%"}, {"frequency_cm-1": 210, "symmetry": "A2g", "allowed_in": "neither Raman nor infrared", "gruneisen_parameter": 1.06, "slope_cm-1_per_GPa": 2.4, "kinetic_energy_and_motion": "Sc 75%, Si 25%"}, {"frequency_cm-1": 213, "symmetry": "B2g", "allowed_in": "neither Raman nor infrared", "gruneisen_parameter": 0.81, "slope_cm-1_per_GPa": 1.9, "kinetic_energy_and_motion": "Si 98%; stretches Sc–Si"}, {"frequency_cm-1": 220, "symmetry": "B2u", "allowed_in": "neither Raman nor infrared", "gruneisen_parameter": 1.16, "slope_cm-1_per_GPa": 2.8, "kinetic_energy_and_motion": "Sc 91%"}, {"frequency_cm-1": 224, "symmetry": "E2u", "allowed_in": "neither Raman nor infrared", "gruneisen_parameter": 1.86, "slope_cm-1_per_GPa": 4.6, "kinetic_energy_and_motion": "Si 54%, Sc 46%; stretches Sc–Si"}, {"frequency_cm-1": 233, "symmetry": "E1u", "allowed_in": "infrared", "gruneisen_parameter": 1.13, "slope_cm-1_per_GPa": 2.9, "kinetic_energy_and_motion": "Sc 87%"}, {"frequency_cm-1": 243, "symmetry": "E2g", "allowed_in": "Raman", "gruneisen_parameter": 1.17, "slope_cm-1_per_GPa": 3.1, "kinetic_energy_and_motion": "Sc 85%, Si 15%"}, {"frequency_cm-1": 259, "symmetry": "E1g", "allowed_in": "Raman", "gruneisen_parameter": 1.73, "slope_cm-1_per_GPa": 4.9, "kinetic_energy_and_motion": "Si 56%, Sc 44%; stretches Sc–Si"}, {"frequency_cm-1": 266, "symmetry": "A2u", "allowed_in": "infrared", "gruneisen_parameter": 1.63, "slope_cm-1_per_GPa": 4.8, "kinetic_energy_and_motion": "Si 53%, Sc 47%; stretches Sc–Si"}, {"frequency_cm-1": 287, "symmetry": "A2g", "allowed_in": "neither Raman nor infrared", "gruneisen_parameter": 0.9, "slope_cm-1_per_GPa": 2.8, "kinetic_energy_and_motion": "Sc 81%, Si 19%"}, {"frequency_cm-1": 287, "symmetry": "B1u", "allowed_in": "neither Raman nor infrared", "gruneisen_parameter": 1.18, "slope_cm-1_per_GPa": 3.7, "kinetic_energy_and_motion": "Si 61%, Sc 39%; stretches Sc–Si"}, {"frequency_cm-1": 297, "symmetry": "A1g", "allowed_in": "Raman", "gruneisen_parameter": 1.29, "slope_cm-1_per_GPa": 4.2, "kinetic_energy_and_motion": "Si 87%; stretches Sc–Si"}, {"frequency_cm-1": 310, "symmetry": "B1u", "allowed_in": "neither Raman nor infrared", "gruneisen_parameter": 1.44, "slope_cm-1_per_GPa": 4.9, "kinetic_energy_and_motion": "Sc 81%, Si 19%"}, {"frequency_cm-1": 311, "symmetry": "E2g", "allowed_in": "Raman", "gruneisen_parameter": 1.51, "slope_cm-1_per_GPa": 5.2, "kinetic_energy_and_motion": "Si 92%; stretches Sc–Si"}, {"frequency_cm-1": 313, "symmetry": "E1u", "allowed_in": "infrared", "gruneisen_parameter": 1.46, "slope_cm-1_per_GPa": 5.0, "kinetic_energy_and_motion": "Si 84%, Sc 16%; stretches Sc–Si"}, {"frequency_cm-1": 324, "symmetry": "E2g", "allowed_in": "Raman", "gruneisen_parameter": 1.27, "slope_cm-1_per_GPa": 4.5, "kinetic_energy_and_motion": "Si 66%, Sc 34%; stretches Sc–Si"}, {"frequency_cm-1": 329, "symmetry": "E1u", "allowed_in": "infrared", "gruneisen_parameter": 1.47, "slope_cm-1_per_GPa": 5.3, "kinetic_energy_and_motion": "Si 65%, Sc 35%; stretches Sc–Si"}, {"frequency_cm-1": 332, "symmetry": "B2u", "allowed_in": "neither Raman nor infrared", "gruneisen_parameter": 1.34, "slope_cm-1_per_GPa": 4.9, "kinetic_energy_and_motion": "Si 91%; stretches Sc–Si"}, {"frequency_cm-1": 347, "symmetry": "A2g", "allowed_in": "neither Raman nor infrared", "gruneisen_parameter": 1.71, "slope_cm-1_per_GPa": 6.5, "kinetic_energy_and_motion": "Si 56%, Sc 44%; stretches Sc–Si"}], "bulk_modulus_GPa": 91, "percent_change_of_axes_for_1_percent_of_volume": {"a": 0.28, "c": 0.45}}, "structure": {"cell": {"a": 7.889, "c": 5.833}, "sites": [["Sc", "4d", "1/3", "2/3", 0], ["Sc", "6g", 0.2421, 0, 0.25], ["Si", "6g", 0.6058, 0, 0.25]], "relaxed_in": "r²SCAN", "starting_structure": "a calculated one from the Materials Project"}, "ground_state": {"method": "r²SCAN", "program": "dft", "energy_above_hull_meV_per_atom": 0, "magnetic_order": "none"}, "notes_on_the_results": {"notes": ["If it's really a metal, free electrons largely hide the infrared lines.", "A separate calculation of its harmonic spectrum, by frozen waves, found no imaginary mode at its own wavevectors.", "The remaining notes are on the crystal's structure and ground state.", "Learned potentials relaxed some other structures of this formula and put them higher, and DFT didn't calculate them, so one may still be lower."]}, "run_times": {"this_property": ["r²SCAN relaxation in a fixed cell, 5 runs (16 atoms, 441 k-points): from 12 s (1 step) to 20 s (3 steps) on 16 vCPUs, summing to 78 s.", "r²SCAN DFPT Γ-point phonons with their ground state, 3 runs (16 atoms, 441 k-points): 14 to 27 min each on 16 vCPUs, summing to 56 min.", "Together these used 15 vCPU-hours."]}}